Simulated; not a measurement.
{"formula": "RbBiGeS4", "space_group": "P2_1/c", "property": "relaxed structure and ground state", "method": {"name": "vdW-DF-cx", "program": "VASP 6.6.1", "in_general": "The crystal is relaxed with density functional theory in VASP, a plane-wave PAW code, using vdW-DF-cx, a nonlocal van der Waals functional, with spin. DFT starts from a learned potential's guess (PET-MAD or PET-OMat) where that lies near the starting structure, and from the starting structure too where the guess goes far. A few collinear magnetic orders are tried wherever a moment survives, and the relaxation keeps the starting symmetry unless such an order lowers it. All this is at 0 K, for perfectly ordered crystals, without zero-point energy, spin–orbit coupling or a Hubbard U. VASP gives the energies, forces and stresses, and our own optimiser moves the atoms and the cell, with the stress corrected for the finite cutoff.", "caveats": ["Spin–orbit coupling, which is left out, may narrow this gap. In our tests on 266 insulators with bismuth, pooled over methods from PBE and r²SCAN to hybrids and G₀W₀, it took 0.45 eV off the gap in the median, and up to 1.7."]}, "values": {"volume_Å3_per_atom": 26.72, "density_g_per_cm3": 4.4, "formation_energy_eV_per_atom": -0.7, "band_gap_eV": 1.75, "least_direct_gap_eV": 1.8, "magnetic_order": "none"}, "structure": {"cell": {"a": 6.542, "b": 6.746, "c": 17.877, "beta": 108.54}, "sites": [["Rb", "4e", 0.2285, 0.2539, 0.4665], ["Bi", "4e", 0.2631, 0.2184, 0.2219], ["Ge", "4e", 0.2928, 0.7312, 0.8397], ["S", "4e", 0.0878, 0.7597, 0.4168], ["S", "4e", 0.0802, 0.6731, 0.716], ["S", "4e", 0.4661, 0.5117, 0.1373], ["S", "4e", 0.5013, -0.0002, 0.1455]], "relaxed_in": "vdW-DF-cx", "starting_structure": "a measured one from the Crystallography Open Database", "before_relaxation": {"space_group": "P2_1/c", "cell": {"a": 6.586, "b": 6.856, "c": 17.981, "beta": 109.07}, "sites": [["Rb", "4e", 0.2097, 0.2431, 0.4646], ["Bi", "4e", 0.2653, 0.1829, 0.2193], ["Ge", "4e", 0.2988, 0.7263, 0.8437], ["S", "4e", 0.087, 0.7398, 0.4152], ["S", "4e", 0.0954, 0.6712, 0.719], ["S", "4e", 0.4796, 0.521, 0.1309], ["S", "4e", 0.4964, 0.0103, 0.1426]]}}, "measured": ["Measured at 153 K: a = 6.586 Å, b = 6.856 Å, c = 17.981 Å and β = 109.07° (Yao et al., Inorganic Chemistry, 2002; COD 4319064). The relaxed volume is 2.5% smaller. In the measured cell, the relaxed fractional coordinates put every atom within 0.25 Å of its measured place."], "notes_on_the_results": {"notes": ["Relaxed RbBiGeS₄: space group P2_1/c, 28 atoms in the primitive cell, 26.72 Å³ per atom, 4.40 g/cm³", "Neighbours: Rb has 8 S at 3.28 to 3.57 Å. Bi has 7 S at 2.80 to 3.05 Å. Ge has 4 S (1 at 2.21, 2 at 2.22 and 1 at 2.24 Å) [GeS₄ tetrahedron, angles 102 to 116°]. S1 has 1 Ge at 2.21 Å, 1 Bi at 2.81 Å (Ge–S–Bi 87°) and 3 Rb (1 at 3.37, 1 at 3.50 and 1 at 3.57 Å). S2 has 1 Ge at 2.24 Å, 2 Bi at 2.89 and 2.90 Å and 1 Rb at 3.28 Å. S3 and S4 have 1 Ge at 2.22 Å, 2 Bi at 2.80 to 3.05 Å and 2 Rb at 3.45 to 3.54 Å. The shortest Bi–Ge distance is 3.43 Å and Rb–Ge 3.86 Å.", "Formation energy: −0.700 eV per atom, from bcc Rb (space group Im-3m), rhombohedral Bi (space group R-3m), Ge (space group Fd-3m) and orthorhombic S₈ (space group Fddd).", "Magnetism: no moments survive from a start with parallel spins.", "Band gap (vdW-DF-cx): 1.75 eV, indirect, from a point near k = (0.18, 0.18, −0.45) to the zone-boundary point k = (0.5, 0, 0). The least direct gap is 1.80 eV, at the zone-boundary point k = (0.5, 0, 0). Spin–orbit coupling, which is left out, may narrow this gap. In our tests on 266 insulators with bismuth, pooled over methods from PBE and r²SCAN to hybrids and G₀W₀, it took 0.45 eV off the gap in the median, and up to 1.7. Here k is in the reciprocal axes of the conventional cell."]}, "run_times": {"this_calculation": ["VASP, vdW-DF-cx single point, 2 runs (28 atoms): 2.9 min (32 k-points) and 3.1 min (9 k-points, spin-polarised, light settings) on 32 vCPUs (AMD EPYC).", "The learned potential PET-OMat, finite-difference Hessian to precondition DFT's relaxation (28 atoms): 12 s on 4 vCPUs (AMD EPYC).", "VASP, vdW-DF-cx relaxation (28 atoms, 9 k-points, 5 steps): 6.4 min on 32 vCPUs (AMD EPYC).", "VASP, vdW-DF-cx single point with band energies (28 atoms, 18 k-points, bands at 103 k-points): 15 min on 32 vCPUs (AMD EPYC).", "Together these used 15 vCPU-hours."]}}